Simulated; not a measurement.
{"formula": "SbO2", "space_group": "Pna2_1", "property": "relaxed structure and ground state", "method": {"name": "r²SCAN", "program": "dft", "spin_orbit_shift_from": {"band gap": "r²SCAN+SOC", "formation energy": "r²SCAN+SOC"}, "in_general": "The crystal is relaxed with density functional theory in a plane-wave PAW code, using r²SCAN, a meta-GGA functional, with spin. DFT starts from a learned potential's guess (PET-MAD or PET-OMat) where that lies near the starting structure, and from the starting structure too where the guess goes far. A few collinear magnetic orders are tried wherever a moment survives, and the relaxation keeps the starting symmetry unless such an order lowers it. All this is at 0 K, for perfectly ordered crystals, without zero-point energy, spin–orbit coupling, a Hubbard U or long-range dispersion forces.", "caveats": ["This is the usual orthorhombic Sb₂O₄. An early report has it as cubic."]}, "values": {"volume_Å3_per_atom": 13.04, "density_g_per_cm3": 6.53, "formation_energy_eV_per_atom": -1.496, "cohesive_energy_eV_per_atom": 4.24, "band_gap_eV": 2.62, "least_direct_gap_eV": 2.65, "formation_energy_with_spin_orbit_eV_per_atom": -1.482, "band_gap_with_spin_orbit_eV": 2.62, "magnetic_order": "none"}, "structure": {"cell": {"a": 5.458, "b": 4.839, "c": 11.852}, "sites": [["Sb", "4a", 0.0228, 0.0378, 0], ["Sb", "4a", 0.1303, 0.5011, 0.2485], ["O", "4a", 0.0772, 0.8011, 0.8051], ["O", "4a", 0.1502, 0.6658, 0.4064], ["O", "4a", 0.1537, 0.2976, 0.6925], ["O", "4a", 0.1811, 0.34, 0.0942]], "relaxed_in": "r²SCAN", "starting_structure": "a measured one from the Crystallography Open Database", "before_relaxation": {"space_group": "Pna2_1", "cell": {"a": 5.434, "b": 4.809, "c": 11.779}, "sites": [["Sb", "4a", 0.0225, 0.0358, 0], ["Sb", "4a", 0.1273, 0.5008, 0.2483], ["O", "4a", 0.0822, 0.7979, 0.8052], ["O", "4a", 0.1482, 0.668, 0.4076], ["O", "4a", 0.1512, 0.2946, 0.6912], ["O", "4a", 0.1825, 0.3428, 0.0952]]}}, "measured": ["Measured at an unlisted temperature: a = 5.434 Å, b = 4.809 Å and c = 11.779 Å (Amador et al., Inorganic Chemistry, 1988; COD 9012516). The relaxed volume is 1.7% larger. In the measured cell, the relaxed fractional coordinates put every atom within 0.04 Å of its measured place."], "notes_on_the_results": {"notes": ["Relaxed SbO₂: space group Pna2_1, 24 atoms in the primitive cell, 13.04 Å³ per atom, 6.53 g/cm³", "Neighbours: Sb1 has 5 O (4 at 2.03 to 2.25 and 1 at 2.59 Å) [1 more O at 2.96 Å]. Sb2 has 6 O at 1.95 to 2.04 Å [SbO₆ octahedron, angles 81 to 99°]. O1 has 3 Sb (1 at 1.97, 1 at 1.98 and 1 at 2.59 Å, the nearest two 135° apart). O2 has 3 Sb (2 at 2.04 and 1 at 2.19 Å). O3 has 2 Sb at 1.95 and 1.97 Å (136° apart). O4 has 3 Sb (1 at 2.01, 1 at 2.03 and 1 at 2.25 Å). The shortest Sb–Sb distance is 3.42 Å.", "Formation energy: −1.496 eV per atom, from rhombohedral Sb (space group R-3m) and O₂ molecules.", "Magnetism: no moments survive from a start with parallel spins.", "Band gap (r²SCAN): 2.62 eV, indirect, from Γ to a point near k = (0, 0, 0.34). At their nearest, the two edges' k-points lie 0.18 Å⁻¹ apart. The least direct gap is 2.65 eV, at a point near k = (0, 0, 0.22). Here k is in the reciprocal axes of the conventional cell.", "Band gap in r²SCAN, with spin–orbit coupling: 2.62 eV, against 2.62 eV without it. With it the least direct gap is 2.64 eV.", "In r²SCAN the coupling raises the formation energy by 0.014 eV per atom, to −1.482."]}, "run_times": {"this_calculation": ["r²SCAN single point, 3 runs (24 atoms): from 16 s (24 k-points) to 47 s (32 k-points, spin-polarised) on 4 vCPUs, summing to 1.7 min.", "r²SCAN relaxation (24 atoms, 32 k-points, 6 steps): 10 s on 16 vCPUs (AMD EPYC).", "r²SCAN single point with band energies (24 atoms, 32 k-points, bands at 70 k-points): 20 s on 16 vCPUs (AMD EPYC).", "r²SCAN single point with band energies (24 atoms, 32 k-points, bands at 13 k-points): 26 s on 4 vCPUs (AMD EPYC).", "r²SCAN+SOC single point with band energies (24 atoms, 24 k-points, bands at 16 k-points): 27 s on 16 vCPUs (AMD EPYC).", "Together these used 24 vCPU-minutes."]}}